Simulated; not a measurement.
{"formula": "ZrNi2P2", "space_group": "P-3m1", "property": "electric field gradients and quadrupole couplings", "method": {"name": "r²SCAN", "program": "our DFT code", "known_error": "In our tests on 74 crystals, none a known magnet or with a U, 83 quadrupole couplings lay typically 10% from the measured ones, but small ones can be far off, and in four salts with nearly degenerate d orbitals Fe's Mössbauer splittings were mostly 1.6 to 3 times too large."}, "notes": ["The gradients are for atoms at rest. Vzz is the tensor's principal value of largest size. A coupling is the size of eQVzz/h, for the isotope's tabulated quadrupole moment Q (Stone, IAEA, INDC(NDS)-0833, 2021).", "The gradient at Ni is less sure than the known error says. In our repeats of gradients over 0.3 × 10²¹ V/m² that passed our other checks, our DFT code's and VASP's sizes differed by over a quarter at 17 of 48 sites of Ni and 12 of 44 of Ir, against 4% of all others.", "The gradients are those of the magnetic state, whose order, uneven filling of the orbitals or slight distortion can give a site a gradient or an asymmetry that the structure's symmetry forbids. Where it makes a site's atoms differ, the largest is given. An NQR line leaves out the hyperfine field of that order, which would split it."], "caution": "Some of these results are doubtful; see the notes after them.", "values": {"sites": {"Zr": {"Vzz_1e21_V_per_m2": -1.04, "asymmetry": 0.0, "isotope": "91Zr", "quadrupole_coupling_size_MHz": 4.44, "highest_NQR_line_MHz": 1.33}, "Ni": {"Vzz_1e21_V_per_m2": 3.28, "asymmetry": 0.0, "Vzz_axis": "along c (towards a neighbouring P)", "isotope": "61Ni", "quadrupole_coupling_size_MHz": 12.9, "highest_NQR_line_MHz": 6.43}, "P": {"Vzz_1e21_V_per_m2": -0.01}}}, "structure": {"cell": {"a": 3.69, "c": 6.066}, "sites": [["Zr", "1a", 0, 0, 0], ["Ni", "2d", "1/3", "2/3", 0.3651], ["P", "2d", "1/3", "2/3", 0.7334]], "relaxed_in": "r²SCAN", "starting_structure": "a calculated one from the Alexandria database"}, "ground_state": {"method": "r²SCAN", "program": "our DFT code", "energy_above_hull_meV_per_atom": 9, "magnetic_order": "antiferromagnetic"}, "notes_on_the_results": {"notes": ["By Löwdin's projections, Ni's d orbitals hold 8.87 electrons, and dxy + dx²−y² − (dxz + dyz)/2 − dz² is +0.09, with z along the axis of Vzz. These counts move charge from anions to cations, so they compare only between sites with like neighbours, and to about 0.03 electron. A positive imbalance makes Vzz more positive, but uneven p orbitals, which aren't counted, often outweigh it.", "At Zr and P, a coarser mesh of k-points may change the gradient by up to a quarter, or by 0.04 × 10²¹ V/m² where it is small.", "At P the asymmetry comes out as 0.00. Only Vzz is given as a value, and it shows only that the gradient is near zero, since in a metal so small a one may be mostly the k-mesh's noise.", "The remaining notes are on the crystal's structure and ground state.", "Only some starts reach its moments, and DFT often gives such a metal moments that the real one lacks, so this one's may not be real."]}, "run_times": {"this_property": ["Our DFT code, r²SCAN single point with electric field gradients, 2 runs (10 atoms, spin-polarised): 22 s (1,734 k-points) and 37 s (3,388 k-points) on 16 vCPUs (AMD EPYC).", "Our DFT code, r²SCAN single point (10 atoms, 768 k-points, spin-polarised): 16 s on 16 vCPUs (AMD EPYC).", "Together these used 20 vCPU-minutes."]}}